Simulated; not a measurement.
{"formula": "La2NiRh3Si4", "space_group": "P-4m2", "property": "magnetic ground state among collinear orders", "method": {"name": "r²SCAN", "program": "dft", "known_error": "On metals of V to Ni other than oxides and halides in our tests, it told rightly whether a magnet has a net moment or is an antiferromagnet in 82 of 96, made strong magnets' net moments 14% too large on average, and gave moments to 13 of 22 that have no magnetic order. Its competing phases and elements may have used any of our builds. Put on one zero, their energies agreed within 0.13 meV per atom in nine of ten, but about one magnetic run in fifty ended in another state."}, "notes": ["The moments are spins alone, and a site's is that within a sphere whose radius is about 0.4 of its atom's shortest bond.", "A label such as Rh1 counts that element's sites, in the structure's order.", "Plain r²SCAN's moments in the antiferromagnetic metals that we tested were about right where the measured ones are large, but 1 to 2 μB too high where those are about 2 μB or less. Plain r²SCAN also gives moments, small or large, to many metals that have no magnetic order."], "caution": "Some of these results are doubtful; see the notes after them.", "structure": {"cell": {"a": 4.194, "c": 9.855}, "sites": [["La", "2g", 0, 0.5, 0.2518], ["Ni", "1a", 0, 0, 0], ["Rh", "1b", 0.5, 0.5, 0], ["Rh", "2g", 0, 0.5, 0.6259], ["Si", "1c", 0.5, 0.5, 0.5], ["Si", "1d", 0, 0, 0.5], ["Si", "2g", 0, 0.5, 0.8772]], "relaxed_in": "r²SCAN", "starting_structure": "a calculated one from the Alexandria database"}, "values": {"magnetic_order": "antiferromagnetic", "kind_of_order_is_decided_in_this_method": false, "net_moment_μB_per_formula_unit": 0.0, "site_moments_μB": {"Ni": [0.38, -0.38], "Rh1": [0.2, -0.2]}, "list_of_orders": [{"order": "the ground state's order (spins opposed in all of the Ni–Ni pairs at 9.82 Å)", "energy_meV_per_magnetic_atom": -1.1}, {"order": "no moments", "energy_meV_per_magnetic_atom": 0}]}, "ground_state": {"method": "r²SCAN", "program": "dft", "energy_above_hull_meV_per_atom": 90}, "notes_on_the_results": {"notes": ["By their coarse meshes of k-points, the list's energies can be several meV off.", "The magnetic order is undecided, since the lowest states are too close to rank with confidence. The values are for one of them. Spins are parallel out to 9.38 Å, and opposed in all of the Ni–Ni pairs at 9.85 Å and in all of the Rh1–Rh1 pairs at 9.85 Å. The spins form alternating (001) layers, 9.9 Å apart. Only some starts reach its moments, and DFT often gives such a metal moments that the real one lacks, so this one's may not be real.", "This is the lowest state found from nine collinear starts. The list's distances and energies, per magnetic atom, are from rougher runs with fewer k-points, on the structure relaxed from parallel spins. With the two compared states relaxed and with the full k-points, this state lies 1.8 meV per magnetic atom below the state without moments. The atoms that count as magnetic here are all of the Ni and 1/3 of the Rh."]}}